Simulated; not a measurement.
{"stack_from_the_bottom_up": "Ir(111) | about 10 Å of melt-quenched W2C | Ir(111)", "subject": "The electrical resistance and the adhesion of a thin melt-quenched film between two conductors, as at the floor of a via in a chip's wiring.", "series": ["Conductors on both sides of about 10 Å of melt-quenched W2C (what changes is the conductor)", "Liners between two crystals of Ir(111) (what changes is the liner, which is one sheet, a film of about 1 nm, or a few such films)"], "method": {"structure": "Plane-wave PAW r²SCAN in our DFT code, at 0 K, with a smooth cutoff centred on 570 eV and no spin–orbit coupling. The slab has 180 atoms and 77 Å², with vacuum beyond it and a dipole correction. Its crystals share one plane lattice, at which each bulk was relaxed along the normal. Each lead's outer planes keep that bulk's spacing, and the upper ones move as one block. The rest was relaxed with 12 k-points in the plane and 0.2 eV of Gaussian smearing, without spin.", "search": "The film's atoms were placed at random and heated to 5250 K between frozen leads, at a chosen density, on the learned potential PET-MAD-XS. It was cooled at once or within up to 7 ps (with every mass set to 40 u), and then briefly warmed to 700 K with the leads and its thickness free. Of 45 such quenches, PET-MAD picked the lowest that kept both leads whole and were nowhere much ordered, or else the least ordered. r²SCAN relaxed 3, which can order one further, and its lowest is given. So they're small samples of a very fast quench, chosen against order, and neither the film's lowest form nor a deposited film.", "resistance": "Landauer transmission at zero bias between two semi-infinite perfect crystals, from plane-wave PAW DFT in our DFT code, in r²SCAN, PBEsol, LAK (the meta-GGA of Lebeda, Aschebrock and Kümmel) and PBEsol+SOC (with spin–orbit coupling), all on one structure. The junction's potential comes from a slab of 300 atoms, with about 15 Å or more of each crystal, k-points that span 38 Å or more, a Gaussian smearing of 0.1 eV and no search for lower electronic states. Each crystal's potential comes from a bulk run of its own. The plane waves fade out smoothly around 570 eV in r²SCAN, 390 eV in PBEsol, 570 eV in LAK and 390 eV in PBEsol+SOC. The conductance per area, G, is averaged over the electrons' energies at 300 K, with the atoms at rest, and is summed over 74 inequivalent k-points in r²SCAN, on a fixed mesh of 12×12. With G₁ and G₂ the perfect crystals' ballistic conductances, the specific resistance is 1/G − (1/G₁ + 1/G₂)/2, a formula that takes the arriving electrons' directions to be randomised. 1 fΩ m² is 10⁻¹⁵ Ω m².", "adhesion": "The stack is parted at the weakest rigid cut that was found, which may run through the film, along one of its faces or just inside a lead. The rigid work of separation leaves each half's atoms as they were. The potentials ranked 81 partings, and r²SCAN their best 2. The relaxed work is the same cut's, and is lowered by any energy that the quenched film frees by rearranging, so that cut or another may relax to much less. The whole film is also parted rigidly from each lead, which strips off any of its light atoms that have bonded to that lead, and can leave one with no neighbour. Each half keeps the stack's plane lattice, and for the relaxed work was shaken and relaxed by r²SCAN, with no search for reconstructions. The energies are single points with 24 k-points and 0.15 eV of smearing, extrapolated to none, each with a search for lower electronic states, which tries other magnetic orders in r²SCAN only. PBEsol and RPBE use r²SCAN's structures, scaled evenly to their own mean volume of the two leads."}, "checks_and_errors": {"resistance": "This method missed its lab check. On sharp joins of 27 pairs of elemental metals, the main method differed from the resistances measured in cold, mostly sputtered multilayers by a factor of 1.8 on average, with 16 too high, and several off by over threefold. A magnet counted by a quarter of the sum of its two spins' resistances. Without the 4 pairs that mix most in those samples the mean factor was 1.6. Where two pairs' measurements differ by over 75%, it ordered them rightly 83% of the time. Through a layer of h-BN it was many orders of magnitude under the one measurement, whose transferred sheet may not have been in clean contact. We found no usable measurement for a conducting liner, a residue or a compound's join. As a second code, SIESTA with TBtrans repeated 88 of our smaller junctions in PBEsol, on the same structures and by the same formula. Of those, 53 had a liner or residue, and 81 were drawn at random. It gave no result on 2 more. It hadn't finished 2 more. Our DFT code's whole resistance differed from SIESTA's by a median 1.9%, and by at most 17%.", "adhesion": "Works of adhesion missed our lab check, on 12 similar pairs, nearly all with Cu. Clean cells at 0 K differed from the measurements, most of which were made hot, by 99% of their size on average (10 too high).", "our_tests_of_these_stacks": "In 12 stacks without a quenched film, longer leads with refined k-points moved the resistance by under 4%, but by 9% through graphene, and in eight denser k-points moved the work by under 1%. The other samples show how much the arrangement matters. No wider repeat or slower quench was tried.", "limits": "Each sample is one small periodic patch, whose atoms are at rest. Semilocal functionals can make an oxide or a nitride conduct too well."}, "layers_in_r²SCAN": {"lower Ir": {"crystal": "fcc", "surface_cells": 12, "principal_strains_in_the_plane_percent": [0.0, 0.0], "strain_along_the_normal_percent": 0.0}, "W2C": {"atoms": {"W": 40, "C": 20}, "atoms_per_nm2": 78.1, "range_of_their_heights_A": 8.32}, "upper Ir": {"crystal": "fcc", "surface_cells": 12, "principal_strains_in_the_plane_percent": [0.0, 0.0], "strain_along_the_normal_percent": 0.0, "least_angle_between_its_closest_rows_and_those_of_the_crystal_below_deg": 0, "orientation": "the lower lead's"}}, "resistance": {"by_method": {"r²SCAN": {"specific_resistance_fOhm_m2": 2.86, "conductance_per_fOhm_m2": 0.2958, "perfect_crystal's_ballistic_conductance_per_fOhm_m2": 1.9, "percent_of_channels_reflected": 84.5, "change_in_the_resistance_on_every_other_k_point_percent": 1.9}, "PBEsol": {"specific_resistance_fOhm_m2": 2.69, "conductance_per_fOhm_m2": 0.3115, "perfect_crystal's_ballistic_conductance_per_fOhm_m2": 1.93, "percent_of_channels_reflected": 83.9, "change_in_the_resistance_on_every_other_k_point_percent": 1.3}, "LAK": {"specific_resistance_fOhm_m2": 3.05, "conductance_per_fOhm_m2": 0.2791, "perfect_crystal's_ballistic_conductance_per_fOhm_m2": 1.86, "percent_of_channels_reflected": 85.0, "change_in_the_resistance_on_every_other_k_point_percent": 1.3}, "PBEsol+SOC": {"specific_resistance_fOhm_m2": 2.8, "conductance_per_fOhm_m2": 0.2985, "perfect_crystal's_ballistic_conductance_per_fOhm_m2": 1.81, "percent_of_channels_reflected": 83.5, "change_in_the_resistance_on_every_other_k_point_percent": 0.2}}, "range_across_methods_as_percent_of_their_mean": 12.5, "what_it_adds_to_a_via_of_10_by_10_nm_in_r²SCAN_ohm": 28.6}, "adhesion": {"the weakest cut": {"rigid_work_of_separation_J_m2": {"r²SCAN": 4.14, "PBEsol": 4.53, "RPBE": 3.37}, "relaxed_work_of_separation_J_m2": {"r²SCAN": 3.97, "PBEsol": 4.37, "RPBE": 3.21}, "where": "The cut leaves the film whole, and tears 12 Ir from the upper lead (whose planes have 12).", "work_functions_of_the_relaxed_faces_in_r²SCAN_eV": {"lower half": 4.91, "upper half": 5.53}}, "lower Ir | W2C": {"rigid_work_of_parting_the_whole_film_from_that_lead_J_m2": {"r²SCAN": 6.13, "PBEsol": 6.35, "RPBE": 5.25}}, "W2C | upper Ir": {"rigid_work_of_parting_the_whole_film_from_that_lead_J_m2": {"r²SCAN": 6.1, "PBEsol": 6.32, "RPBE": 5.23}}}, "other_samples": [{"r²SCAN_energy_over_the_given_form_J_m2": 0.058, "r²SCAN_specific_resistance_fOhm_m2": 2.44, "r²SCAN_rigid_work_of_separation_J_m2": 4.14, "r²SCAN_relaxed_work_of_separation_J_m2": 3.9, "notes": ["The film is disordered, apart from any layering.", "The cut leaves the film whole, and tears 12 Ir from the upper lead (whose planes have 12).", "As the halves relaxed, 3 of the film's 60 atoms moved by over 0.5 Å, and the furthest went 0.8 Å."]}, {"r²SCAN_energy_over_the_given_form_J_m2": 0.442, "r²SCAN_specific_resistance_fOhm_m2": 2.54, "r²SCAN_rigid_work_of_separation_J_m2": 4.21, "r²SCAN_relaxed_work_of_separation_J_m2": 3.98, "notes": ["The film is disordered, apart from any layering.", "The cut leaves the film whole, and tears 12 Ir from the upper lead (whose planes have 12).", "As the halves relaxed, none of the film's 60 atoms moved by over 0.5 Å, and the furthest went 0.3 Å."]}], "with_copper_for_comparison": {"Cu(111) | about 10 Å of melt-quenched W2C | Cu(111)": {"specific_resistance_fOhm_m2": {"r²SCAN": 2.31, "PBEsol": 2.24, "LAK": 2.4}, "rigid_work_of_separation_J_m2": {"r²SCAN": 3.12, "PBEsol": 3.26, "RPBE": 2.25}, "notes": ["The cut leaves the film whole, and tears 14 Cu from the upper lead (whose planes have 14)."]}}, "bonds_and_charges_in_r²SCAN": {"W2C": {"its_atoms": {"W": {"atoms": 40, "mean_bader_charge_e": 0.85}, "C": {"atoms": 20, "mean_bader_charge_e": -1.39}}, "their_neighbours": {"C-C": {"shortest_A": 1.42, "within_1.82_A": {"for_each_atom": 0.2, "mean_A": 1.45}}, "C-W": {"shortest_A": 1.97, "within_2.65_A": {"for_each_atom": 5.0, "mean_A": 2.17}}, "C-Ir": {"shortest_A": 2.02, "within_2.6_A": {"for_each_atom": 0.2, "mean_A": 2.07}}, "W-C": {"shortest_A": 1.97, "within_2.65_A": {"for_each_atom": 2.5, "mean_A": 2.17}}, "W-W": {"shortest_A": 2.58, "within_3.48_A": {"for_each_atom": 9.1, "mean_A": 2.93}}, "W-Ir": {"shortest_A": 2.52, "within_3.43_A": {"for_each_atom": 1.4, "mean_A": 2.79}}}, "the_leads'_atoms_that_it_touches_beyond_that_range": {"Ir": {"atoms": 24, "mean_bader_charge_e": -0.25}}}, "the leads' deeper relaxed planes": {"lower Ir": {"Ir": {"atoms": 24, "mean_bader_charge_e": 0.0}}, "upper Ir": {"Ir": {"atoms": 24, "mean_bader_charge_e": -0.01}}}, "net_bader_charge_e_per_nm2": {"lower Ir": -3.9, "W2C": 8.1, "upper Ir": -4.2}}, "notes": ["The film is disordered, apart from any layering: in its most ordered slice of 16 heavy atoms, the strongest Bragg peak off the normal has 0.82 of a lattice's amplitude, against 0.71 for random places.", "Of its 20 C atoms, the lower lead bonds to 3 and the upper to 2.", "As the halves relaxed, none of the film's 60 atoms moved by over 0.5 Å, and the furthest went 0.2 Å."], "structure": {"about": "The relaxed slab. Its first 24 atoms and its next 24 are perfect crystal, which the lower and the upper lead continue.", "cell_A": [[9.4182, 0.0, 0.0], [-4.7091, 8.1564, 0.0], [0.0, 0.0, 44.0]], "atoms_A": [["Ir", -3.139, 5.438, 8.72], ["Ir", 1.57, 0.0, 8.72], ["Ir", 1.57, 2.719, 8.72], ["Ir", 1.57, 5.438, 8.72], ["Ir", 6.279, 0.0, 8.72], ["Ir", 6.279, 2.719, 8.72], ["Ir", -0.785, 4.078, 8.72], ["Ir", -0.785, 6.797, 8.72], ["Ir", 3.924, 1.359, 8.72], ["Ir", 3.924, 4.078, 8.72], ["Ir", 3.924, 6.797, 8.72], ["Ir", -0.785, 1.359, 8.72], ["Ir", -3.924, 6.797, 6.5], ["Ir", 0.785, 1.359, 6.5], ["Ir", 0.785, 4.078, 6.5], ["Ir", 0.785, 6.797, 6.5], ["Ir", 5.494, 1.359, 6.5], ["Ir", 5.494, 4.078, 6.5], ["Ir", -1.57, 5.438, 6.5], ["Ir", 3.139, 0.0, 6.5], ["Ir", 3.139, 2.719, 6.5], ["Ir", 3.139, 5.438, 6.5], ["Ir", 7.849, 0.0, 6.5], ["Ir", -1.57, 2.719, 6.5], ["Ir", -2.026, 6.373, 34.356], ["Ir", 2.683, 0.935, 34.356], ["Ir", 2.683, 3.654, 34.356], ["Ir", 2.683, 6.373, 34.356], ["Ir", 7.392, 0.935, 34.356], ["Ir", -2.026, 3.654, 34.356], ["Ir", 0.328, 5.014, 34.356], ["Ir", 0.328, 7.733, 34.356], ["Ir", 5.037, 2.295, 34.356], ["Ir", 5.037, 5.014, 34.356], ["Ir", -4.381, 7.733, 34.356], ["Ir", 0.328, 2.295, 34.356], ["Ir", -1.242, 5.014, 36.576], ["Ir", -1.242, 7.733, 36.576], ["Ir", 3.467, 2.295, 36.576], ["Ir", 3.467, 5.014, 36.576], ["Ir", 3.467, 7.733, 36.576], ["Ir", -1.242, 2.295, 36.576], ["Ir", 1.113, 3.654, 36.576], ["Ir", 1.113, 6.373, 36.576], ["Ir", 5.822, 0.935, 36.576], ["Ir", 5.822, 3.654, 36.576], ["Ir", -3.596, 6.373, 36.576], ["Ir", 1.113, 0.935, 36.576], ["Ir", -0.756, 1.38, 15.462], ["Ir", -0.85, 4.079, 15.398], ["Ir", -0.8, 6.782, 15.453], ["Ir", 3.951, 1.326, 15.27], ["Ir", 3.942, 4.069, 15.562], ["Ir", 3.961, 6.791, 15.59], ["Ir", 1.589, 0.048, 15.353], ["Ir", 1.593, 2.696, 15.274], ["Ir", 1.575, 5.401, 15.59], ["Ir", 1.589, 8.148, 15.494], ["Ir", 6.264, 2.685, 15.277], ["Ir", -3.146, 5.467, 15.277], ["Ir", -1.563, 2.709, 13.156], ["Ir", -1.56, 5.447, 13.149], ["Ir", -1.562, 8.138, 13.137], ["Ir", 3.155, 2.741, 13.106], ["Ir", 3.137, 5.442, 13.214], ["Ir", 3.134, 8.142, 13.176], ["Ir", 0.762, 1.368, 13.119], ["Ir", 0.778, 4.1, 13.13], ["Ir", 0.796, 6.795, 13.193], ["Ir", 5.506, 1.351, 13.07], ["Ir", 5.47, 4.082, 13.111], ["Ir", 5.469, 6.82, 13.119], ["Ir", -2.353, 4.081, 10.921], ["Ir", -2.354, 6.793, 10.909], ["Ir", 2.352, 1.358, 10.919], ["Ir", 2.353, 4.084, 10.924], ["Ir", 2.358, 6.789, 10.936], ["Ir", 7.077, 1.355, 10.913], ["Ir", 0.0, 2.722, 10.906], ["Ir", 0.001, 5.439, 10.916], ["Ir", -0.001, 8.146, 10.918], ["Ir", 4.71, 2.722, 10.901], ["Ir", 4.707, 5.444, 10.921], ["Ir", -0.004, -0.001, 10.908], ["Ir", 0.322, 2.266, 27.716], ["Ir", 0.281, 5.05, 27.594], ["Ir", 0.329, 7.778, 27.592], ["Ir", 5.046, 2.285, 27.797], ["Ir", 5.015, 4.938, 27.73], ["Ir", -4.376, 7.747, 27.651], ["Ir", 2.692, 0.961, 27.608], ["Ir", 2.667, 3.666, 27.802], ["Ir", 2.671, 6.339, 27.585], ["Ir", 7.398, 0.933, 27.776], ["Ir", -2.026, 3.614, 27.619], ["Ir", -2.013, 6.375, 27.566], ["Ir", 1.119, 0.927, 29.946], ["Ir", 1.091, 3.649, 29.966], ["Ir", 1.104, 6.37, 29.913], ["Ir", 5.814, 0.911, 29.971], ["Ir", 5.836, 3.651, 29.942], ["Ir", -3.596, 6.375, 29.922], ["Ir", -1.254, 7.717, 29.906], ["Ir", 3.444, 2.279, 29.976], ["Ir", 3.459, 5.026, 29.938], ["Ir", 3.464, 7.709, 29.95], ["Ir", -1.243, 2.302, 29.934], ["Ir", -1.251, 5.013, 29.893], ["Ir", -2.811, 7.731, 32.153], ["Ir", 1.897, 2.3, 32.169], ["Ir", 1.891, 5.017, 32.159], ["Ir", 1.894, 7.73, 32.164], ["Ir", 6.607, 2.298, 32.169], ["Ir", -2.81, 5.016, 32.163], ["Ir", -0.456, 6.378, 32.149], ["Ir", 4.249, 0.934, 32.161], ["Ir", 4.257, 3.657, 32.161], ["Ir", 4.255, 6.373, 32.161], ["Ir", -0.462, 0.934, 32.153], ["Ir", -0.461, 3.664, 32.162], ["W", 2.111, 7.764, 23.003], ["C", 2.735, 4.474, 19.926], ["W", 3.445, 7.804, 25.52], ["W", -0.765, 1.423, 21.635], ["C", -0.164, 5.343, 21.171], ["C", 2.373, 3.589, 18.8], ["W", -0.961, 2.283, 24.167], ["W", 7.858, 2.602, 19.087], ["C", 8.156, 0.615, 19.784], ["C", 4.058, 0.604, 21.104], ["W", 4.506, 1.371, 22.976], ["W", -1.199, 8.089, 19.167], ["W", 0.787, 5.089, 23.046], ["W", 5.68, 6.286, 25.546], ["W", 6.124, 1.33, 25.518], ["C", 4.759, 4.44, 25.751], ["C", 3.39, 6.697, 21.694], ["W", -3.186, 6.955, 17.575], ["W", 0.682, 3.645, 17.553], ["W", 6.113, 4.103, 17.467], ["C", -1.215, 6.721, 17.515], ["W", 1.092, 3.677, 25.611], ["W", 5.917, 4.482, 20.161], ["C", 3.805, 3.305, 23.555], ["C", -2.567, 6.544, 20.065], ["W", 3.781, 4.59, 21.87], ["C", 5.735, 2.668, 19.27], ["W", 3.617, 2.618, 25.574], ["C", 5.84, 4.585, 22.2], ["W", 1.986, 0.802, 21.471], ["W", 5.081, 7.106, 22.928], ["W", 0.911, 3.509, 20.542], ["W", 6.007, 0.758, 20.292], ["C", 0.666, 1.003, 23.243], ["W", -1.548, 3.97, 21.988], ["W", 1.016, 6.541, 25.386], ["W", 0.816, 6.858, 17.761], ["W", 7.87, 0.087, 17.752], ["W", 3.199, 5.192, 24.589], ["W", 1.859, 2.736, 23.18], ["W", 1.698, 6.199, 20.53], ["W", 3.753, 2.491, 20.021], ["W", -1.051, 5.291, 19.257], ["C", -1.316, 4.076, 17.475], ["C", -0.348, 1.746, 17.43], ["C", -2.359, 6.74, 24.128], ["W", -1.301, 5.043, 25.036], ["W", 5.419, 1.469, 17.559], ["W", 4.657, 6.989, 19.989], ["C", 6.566, 1.748, 23.208], ["W", 2.842, 1.904, 17.454], ["W", -1.154, 8.008, 25.323], ["W", -1.017, 6.971, 22.702], ["W", 3.086, 5.472, 17.83], ["C", -2.874, 6.913, 21.404], ["W", 0.847, 1.197, 19.105], ["W", 5.837, 3.678, 24.072], ["W", 1.088, 0.98, 25.422], ["C", 4.994, 5.5, 18.527], ["C", 7.221, 3.18, 25.65]]}, "run_times": ["r²SCAN relaxation of a bulk crystal, in our DFT code (1 atoms): 6 s on 8 vCPUs (AMD EPYC).", "r²SCAN relaxation of the bulk crystals on their common plane lattice, in our DFT code (1 atoms): 9 s on 8 vCPUs (AMD EPYC).", "melting and quenching of the film with the learned potentials PET-MAD-XS and PET-MAD (180 atoms): 1,254 s on 16 vCPUs (AMD EPYC).", "r²SCAN relaxation of the stack, in our DFT code, 3 runs (180 atoms): 83 to 121 s each on one H100.", "r²SCAN single point, in our DFT code, 24 runs (48 to 180 atoms): 42 to 188 s each on one H100.", "search for the weakest rigid cut with the learned potentials PET-MAD-XS and PET-MAD, 3 runs (180 atoms): 109 to 159 s each on 16 vCPUs (AMD EPYC, Intel Xeon).", "r²SCAN single point, in our DFT code, in which at least one calculation stopped for want of memory, 10 runs: 408 to 2,261 s each on 16 vCPUs (AMD EPYC, Intel Xeon).", "r²SCAN single point, in our DFT code, in which at least one calculation stopped for want of memory, 6 runs: 1,130 to 3,698 s each on 32 vCPUs (AMD EPYC, AMD EPYC 9755, Intel Xeon).", "r²SCAN relaxation of one of the parted halves, in our DFT code, 3 runs (132 atoms): 46 to 56 s each on one H100.", "PBEsol relaxation of a bulk crystal, in our DFT code (1 atoms): 5 s on 8 vCPUs (AMD EPYC).", "PBEsol single point, in our DFT code, 6 runs (60 to 180 atoms): 30 to 90 s each on one H100.", "RPBE relaxation of a bulk crystal, in our DFT code (1 atoms): 5 s on 8 vCPUs (AMD EPYC).", "RPBE single point, in our DFT code, 6 runs (60 to 180 atoms): 31 to 93 s each on one H100.", "r²SCAN relaxation of one of the parted halves, in our DFT code, 3 runs (48 atoms): 118 to 285 s each on 16 vCPUs (AMD EPYC, Intel Xeon).", "PBEsol single point, in our DFT code, 3 runs (48 to 60 atoms): 514 to 819 s each on 16 vCPUs (AMD EPYC).", "RPBE single point, in our DFT code, 3 runs (48 to 60 atoms): 454 to 1,422 s each on 16 vCPUs (AMD EPYC, Intel Xeon).", "PBEsol single point, in our DFT code, in which at least one calculation stopped for want of memory: 342 s on 16 vCPUs (Intel Xeon).", "RPBE single point, in our DFT code, in which at least one calculation stopped for want of memory: 153 s on 16 vCPUs (AMD EPYC).", "r²SCAN transmission in our DFT code, 3 runs (300 atoms): 210 to 228 s each on one H100.", "PBEsol transmission in our DFT code (300 atoms): 145 s on one H100.", "LAK transmission in our DFT code (300 atoms): 217 s on one H100.", "transmission in our DFT code, with no result as it ran out of memory: 181 s on one H100.", "PBEsol+SOC transmission in our DFT code, in which at least one calculation stopped for want of memory: 5 s on 32 vCPUs (Intel Xeon).", "PBEsol+SOC transmission in our DFT code (300 atoms): 885 s on one H100.", "r²SCAN single point, in our DFT code (48 atoms): 1,841 s on 16 vCPUs (AMD EPYC)."]}